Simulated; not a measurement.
{"formula": "LaMnN3", "space_group": "Cmcm", "property": "magnetic ground state among collinear orders", "method": {"name": "r²SCAN", "program": "dft", "known_error": "On insulators without a U in our tests, it told rightly whether a magnet has a net moment or is an antiferromagnet in 124 of 135, missed measured ordered moments by 0.4 μB on average, and gave an order to 9 of 22 that really have none. Its competing phases and elements may have used any of our builds. Put on one zero, their energies agreed within 0.13 meV per atom in nine of ten, but about one magnetic run in fifty ended in another state."}, "notes": ["The moments are spins alone, and a site's is that within a sphere whose radius is about 0.4 of its atom's shortest bond.", "A label such as N2 counts that element's sites, in the structure's order."], "caution": "Some of these results are doubtful; see the notes after them.", "structure": {"cell": {"a": 4.012, "b": 12.126, "c": 5.489}, "sites": [["La", "4c", 0, 0.3779, 0.25], ["Mn", "4c", 0, 0.0982, 0.25], ["N", "4a", 0, 0, 0], ["N", "8g", 0.1584, 0.6985, 0.25]], "relaxed_in": "r²SCAN", "starting_structure": "a calculated one from the Alexandria database"}, "values": {"magnetic_order": "antiferromagnetic", "kind_of_order_is_decided_in_this_method": true, "net_moment_μB_per_formula_unit": 0.0, "site_moments_μB": {"Mn": [2.12, -2.12], "N2": [0.1, -0.1]}, "list_of_orders": [{"order": "the ground state's order (spins opposed in all of the Mn–Mn pairs at 3.63 Å, none at 4.01 Å and all at 5.01 Å)", "energy_meV_per_magnetic_atom": -314}, {"order": "spins opposed in all of the Mn–Mn pairs at 3.63 Å, none at 4.01 Å and none at 5.01 Å", "energy_meV_per_magnetic_atom": -308}, {"order": "spins opposed in all of the Mn–Mn pairs at 3.63 Å, all at 4.01 Å and half at 5.01 Å (1.5 μB on Mn)", "energy_meV_per_magnetic_atom": -58}, {"order": "spins opposed in none of the Mn–Mn pairs at 3.63 Å, none at 4.01 Å and all at 5.01 Å", "energy_meV_per_magnetic_atom": -7.9}, {"order": "parallel spins", "energy_meV_per_magnetic_atom": 0}]}, "ground_state": {"method": "r²SCAN", "program": "dft", "energy_above_hull_meV_per_atom": 150}, "notes_on_the_results": {"notes": ["By their coarse meshes of k-points, the list's energies can be several meV off.", "Another structure of this formula, one from the Materials Project in space group C2/m, lies 66 meV per atom below the crystal.", "Spins are opposed in all of the Mn–Mn pairs at 3.63 Å and in none at 4.01 Å. The spins form alternating (001) layers, 2.7 Å apart. The pairs that N bridges at over 140° are Mn–N–Mn at 3.63 Å (180°), all opposed.", "This is the lowest state found from 21 collinear starts. The list's distances and energies, per Mn, are from rougher runs with fewer k-points, on one structure close to the final one. With the two compared states relaxed and with the full k-points, this state lies 285 meV per Mn below parallel spins. The list leaves out further states, from +81 up.", "Calculated moments can open a gap as narrow as this crystal's in one that is really a metal, as r²SCAN's do in TaSe₂, though a real gap may also be wider."]}}